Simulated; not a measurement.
{"formula": "AgGaSeS", "space_group": "I2_12_12_1", "property": "point defect", "of": {"defect": "Se vacancy"}, "method": {"name": "HSE06 supercell at one k-point, with the atoms held where r²SCAN left them after a search in PBEsol, and corrected for its size", "program": "VASP 6.6.1, with our DFT code for the band gap and the permittivities, and pydefect 0.10.1 for the correction", "known_error": "Seven anion vacancies' levels were 0.5 eV from measured ones on average."}, "notes": ["Only the nearest neighbours are listed, so longer bonds may be left out.", "The remaining notes are on the crystal's structure and ground state.", "r²SCAN puts Cu's and Ag's filled d levels too high, so such a compound's gap is typically 0.6 to 1.1 eV too narrow, and can close."], "caution": "Some of these results are doubtful; see the notes after them.", "structure": {"cell": {"a": 5.767, "b": 5.989, "c": 10.694}, "sites": [["Ag", "4c", 0, 0.25, 0.1056], ["Ga", "4c", 0, 0.25, 0.6229], ["Se", "4a", 0.2736, 0, 0.25], ["S", "4b", 0.25, 0.5467, 0]], "relaxed_in": "r²SCAN", "starting_structure": "a calculated one from the Open Quantum Materials Database"}, "values": {"host_band_gap_eV": 1.86, "stable_charges": [2, 0, -1, -2], "transition_levels": [{"charges": "+2/0", "above_valence_band_eV": 0.78, "below_conduction_band_eV": 1.09}, {"charges": "0/-1", "above_valence_band_eV": 1.51, "below_conduction_band_eV": 0.35}, {"charges": "-1/-2", "above_valence_band_eV": 1.82, "below_conduction_band_eV": 0.04}]}, "ground_state": {"method": "r²SCAN", "program": "our DFT code", "energy_above_hull_meV_per_atom": 4, "magnetic_order": "none"}, "notes_on_the_results": {"notes": ["Charges from +2 to −2 were calculated, in a supercell of 48 atoms whose images lie 10.8 Å apart. There, at one mean-value k-point, away from Γ, VASP relaxed 13 defect structures with PBEsol, and then, with r²SCAN, the best at each charge that the defect held. A relaxation stops, often at its first step in the second functional, once it is predicted to gain under 4 meV more in the first or 8 meV in the second, and that gain is counted. One that runs out of steps may have up to 50 meV left. The size correction (after Kumagai and Oba) uses a static permittivity taken as 9.8 to 10.1 by axis. In our DFT code's perturbation theory with r²SCAN a polar vibration is too near zero in frequency to fix the permittivity, and that vibration is taken as real and very soft.", "VASP then ran HSE06 on five of the defect's structures and on the perfect cell, with the atoms held. Those are the states that were stable in r²SCAN or might become so, and the hybrid hasn't tested any other charge. The valence-band top is the perfect cell's highest level, moved by r²SCAN's step from its k-point to the true top, and the gap of 1.9 eV is HSE06's by our DFT code.", "As the Fermi level rises through the gap, the defect's charge goes from +2 to 0, then −1, then −2. (+2/0) lies 0.78 eV above the valence-band top and 1.09 eV below the conduction-band bottom. It takes more than one electron at once (negative U), and there the charge +1 lies 0.76 eV higher. (0/−1) lies 1.51 eV above the valence-band top and 0.35 eV below the conduction-band bottom. (−1/−2) lies 1.82 eV above the valence-band top and 0.04 eV below the conduction-band bottom.", "Counting from the valence-band top, the study from r²SCAN's energies, in the same gap, has (+2/0) at 0.63 eV; (0/−1) at 1.44 eV; (−1/−2) at 1.82 eV.", "At a charge of +2, its 2 nearest Ga (at first 2.41 Å away) move about 0.75 Å outwards, and its 2 nearest Ag (at first 2.67 Å away) move by 0.4 to 0.6 Å outwards. At a charge of 0, one Ag atom nearby moves 1.6 Å towards the site, and then has 2 Ga at 2.64 Å, 1 S at 2.84 Å and 1 Ag at 3.15 Å. At a charge of −1, with one unpaired electron and 39% of the atoms' spin on two Ga, one Ag atom nearby moves 1.5 Å towards the site, and then has 2 Ga at 2.68 to 2.90 Å, 2 Ag at 2.76 to 3.19 Å and 2 S at 2.79 to 2.88 Å, while one other Ag atom moves 1.1 Å towards the site. At a charge of −2, one Ag atom nearby moves 1.5 Å towards the site, and then has 2 Ga at 2.59 to 2.93 Å, 2 S at 2.77 to 2.97 Å and 2 Ag at 2.81 to 3.22 Å, while one other Ag atom moves 1.1 Å towards the site.", "That near the conduction-band bottom, and at so high a charge, (−1/−2) may not lie in the gap at all, given the error of the correction for the cell's size.", "The remaining notes are on the crystal's structure and ground state.", "An estimate puts this formula's other structure higher. It rests on a stored DFT result in our DFT code's r²SCAN+rVV10, shifted by a fit to the scale of our DFT code's r²SCAN. Only the shift depends on a structure that a learned potential relaxed."]}, "run_times": {"this_property": ["Our DFT code, r²SCAN single point (8 atoms, 72 k-points): 7 s on 4 vCPUs (AMD EPYC).", "Our DFT code, HSE06 single point with band energies (8 atoms, 75 k-points, bands at 3 k-points): 74 s on 16 vCPUs (AMD EPYC).", "Our DFT code, r²SCAN single point with band energies (8 atoms, 5×5×5 k-mesh, bands at 4 k-points): 13 s on 4 vCPUs (AMD EPYC).", "Our DFT code, r²SCAN DFPT Γ-point phonons, permittivity and Born charges with their ground state (8 atoms, 128 k-points, 432-point k-mesh for the density and further k-points of its own for the field's response): 1.7 min on 16 vCPUs (AMD EPYC).", "pydefect, finite-size charge corrections, 21 runs: 2 to 4 s each on 4 vCPUs, summing to 49 s.", "Its runs, timed or not, include those on the perfect crystal, and the semilocal search for the defect's structures."]}}